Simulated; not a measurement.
{"formula": "SrCa2PdPt8", "space_group": "R-3m", "property": "electric field gradients and quadrupole couplings", "method": {"name": "r²SCAN", "program": "our DFT code", "known_error": "These runs use's own PAW data, which differ from the ground state's."}, "notes": ["The gradients are for atoms at rest. Vzz is the tensor's principal value of largest size. A coupling is the size of eQVzz/h, for the isotope's tabulated quadrupole moment Q (Stone, IAEA, INDC(NDS)-0833, 2021). A site's number counts its element's sites in the structure's order.", "Spin–orbit coupling is left out, which can move the gradients at and beside Pt. In our tests it moved some heavy elements' by next to nothing, and Bi's in Bi₂Se₃ by over half."], "caution": "Some of these results are doubtful; see the notes after them.", "structure": {"cell": {"a": 5.422, "c": 26.34}, "sites": [["Sr", "3a", 0, 0, 0], ["Ca", "6c", 0, 0, 0.141], ["Pd", "3b", 0, 0, 0.5], ["Pt", "6c", 0, 0, 0.3324], ["Pt", "18h", 0.1653, 0.8347, 0.249]], "relaxed_in": "r²SCAN", "starting_structure": "a calculated one from the Open Quantum Materials Database"}, "values": {"sites": {"Sr": {"Vzz_1e21_V_per_m2": 8.12, "asymmetry": 0.0, "isotope": "87Sr", "quadrupole_coupling_size_MHz": 59.9, "highest_NQR_line_MHz": 9.98}, "Ca": {"Vzz_1e21_V_per_m2": 0.29, "asymmetry": 0.0, "isotope": "43Ca", "quadrupole_coupling_size_MHz": 0.286, "highest_NQR_line_MHz": 0.061}, "Pd": {"Vzz_1e21_V_per_m2": -8.33, "asymmetry": 0.0, "isotope": "105Pd", "quadrupole_coupling_size_MHz": 133, "highest_NQR_line_MHz": 39.9}, "Pt1": {"Vzz_1e21_V_per_m2": -11.5, "asymmetry": 0.0, "Vzz_axis": "along c"}, "Pt2": {"Vzz_1e21_V_per_m2": -18.4, "asymmetry": 0.58, "Vzz_axis": "at 32° to its shortest bond (to Pt)"}}}, "ground_state": {"method": "r²SCAN", "program": "our DFT code", "energy_above_hull_meV_per_atom": 42, "magnetic_order": "none"}, "notes_on_the_results": {"notes": ["By Löwdin's projections in our DFT code, Pt1's d orbitals hold 9.06 electrons, and dxy + dx²−y² − (dxz + dyz)/2 − dz² is +0.25, with z along the axis of Vzz; Pt2's d orbitals hold 9.00 electrons, and dxy + dx²−y² − (dxz + dyz)/2 − dz² is +0.19, with z along the axis of Vzz. These counts move charge from anions to cations, so they compare only between sites with like neighbours, and to about 0.03 electron. A positive imbalance makes Vzz more positive, but uneven p orbitals, which aren't counted, often outweigh it.", "The gradient at Pd, Pt1 and Pt2 is what is left of large parts that cancel. In our repeats of gradients over 0.3 × 10²¹ V/m² that passed our other checks, our DFT code's and VASP's sizes differed by over a quarter at 3 of 36 sites of Pd.", "At Sr, Ca and Pd, a coarser mesh of k-points may change the gradient by up to a quarter, or by 0.04 × 10²¹ V/m² where it is small.", "We haven't compared a gradient at Pt1 and Pt2 with measurement, so the known error doesn't cover it."]}, "run_times": {"this_property": ["Our DFT code, r²SCAN single point with electric field gradients (12 atoms, 864 k-points): 99 s on 4 vCPUs (Intel Xeon).", "Our DFT code, r²SCAN single point with electric field gradients on a coarser k-mesh as a check (12 atoms, 500 k-points): 50 s on 4 vCPUs (Intel Xeon).", "Our DFT code, r²SCAN single point (12 atoms, 500 k-points): 27 s on 4 vCPUs (AMD EPYC).", "Together these used 12 vCPU-minutes."]}}